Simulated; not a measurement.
{"formula": "BiSb3Te6", "space_group": "R-3m", "property": "large polarons", "method": {"name": "r²SCAN+rVV10, by Fröhlich's model and Feynman's solution of it, from the band masses, the Born charges and the vibrations at Γ, with the response to a field in r²SCAN", "program": "dft", "known_error": "In our tests on six simple semiconductors and halides, the electrons' coupling lay within 20% of the value that follows from measurements in five (listed by Devreese, arXiv:cond-mat/0004497) and was half of it in CuCl (whose measured phonon we took from memory), and holes, edges of d or f bands and compounds of Pb, Bi or Po weren't tested."}, "notes": ["Spin–orbit coupling is left out. Where the edge is made of the p, d or f levels of Bi or Sb or Te, it can change a mass severalfold, and the other values change with the mass.", "Masses are in electron masses, at the polar phonons' energy from each band edge, and α is the Fröhlich coupling. The model leaves out short-range forces, which can trap a carrier whatever its α.", "Here k is in the reciprocal vectors of the cell that is given.", "The remaining notes are on the crystal's structure and ground state.", "The ground state's band edges weren't searched for again with spin–orbit coupling, so its gap with that may be too wide. The ground state's two gaps alone don't show whether spin–orbit coupling has inverted the bands.", "Without spin–orbit coupling, the gap in r²SCAN+rVV10 of a compound of Pb, Bi or Po can be far wider than the real one, as it is in PbTe and Bi₂Te₃.", "With spin–orbit coupling a gap in r²SCAN+rVV10 is usually too narrow, unless the bands are inverted, so it needn't be nearer the real one than the gap without."], "caution": "Some of these results are doubtful; see the notes after them.", "values": {"electron_frohlich_coupling": null, "electron_polaron_binding_meV": null, "electron_polaron_mass_m_e": null, "hole_frohlich_coupling": 0.211, "hole_polaron_binding_meV": 3.2, "hole_polaron_mass_m_e": 0.11, "mean_longitudinal_polar_phonon_meV": 15}, "structure": {"cell": {"a": 8.628, "c": 31.106}, "sites": [["Bi", "6c", 0, 0, 0.3984], ["Sb", "18h", 0.1659, 0.8341, 0.9363], ["Te", "3a", 0, 0, 0], ["Te", "6c", 0, 0, 0.2162], ["Te", "9e", 0.5, 0, 0], ["Te", "18h", 0.1621, 0.8379, 0.1192]], "relaxed_in": "r²SCAN+rVV10", "starting_structure": "an ordered model of a disordered alloy, made by putting other elements into a structure from the Materials Project or the Crystallography Open Database and relaxing it with the learned potential PET-OMat"}, "ground_state": {"method": "r²SCAN+rVV10", "program": "dft", "energy_above_hull_meV_per_atom": 0, "magnetic_order": "none"}, "notes_on_the_results": {"notes": ["ε∞ is 33.24 and ε₀ is 130, and 1/ε∞ − 1/ε₀, as a mean over directions, is 0.0212. The longitudinal polar modes that screen most lie between 12 and 19 meV.", "Electrons, at Γ: the conductivity mass is 0.12, and α uses ⟨√m⟩² = 0.12. Summed over the polar modes, α is 0.23, and with a mean phonon of 15 meV the length √(ħ/2mω) is 45.1 Å. The polaron is bound by 3.4 meV, and its mass is 0.12. None of these numbers for the electrons counts as a value, since in r²SCAN+rVV10 another valley at a point near k = (0.18, 0, 1.13), or a flat stretch of the band, lies within 0.05 eV of their edge, and the model leaves that out.", "Holes, at Γ: the conductivity mass is 0.10, and α uses ⟨√m⟩² = 0.11. Summed over the polar modes, α is 0.21, and with a mean phonon of 15 meV the length √(ħ/2mω) is 48.3 Å. The polaron is bound by 3.2 meV, and its mass is 0.11.", "With so narrow a calculated gap, ε∞ and a light band's mass can be far off, and the polarons' values with them.", "Spin–orbit coupling more than halves the gap in r²SCAN+rVV10, so these values, which leave it out, may be far off."]}, "run_times": {"this_property": ["r²SCAN+rVV10 finite-difference Γ-point phonons with their ground state (20 atoms, 108 k-points): 9.0 min on 16 vCPUs (AMD EPYC).", "r²SCAN DFPT permittivity and Born charges with their ground state (20 atoms, 108 k-points, 108-point k-mesh for the density and further k-points of its own for the field's response): 7.5 min on 16 vCPUs (AMD EPYC).", "r²SCAN+rVV10 single point with band energies, 5 runs (20 atoms, 49 k-points): from 11 s (bands at 11 k-points) to 23 s (bands at 56 k-points) on 16 vCPUs, summing to 72 s.", "Together these used 4.7 vCPU-hours."]}}